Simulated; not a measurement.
{"material": "amorphous SiO₂/largely crystalline HfO₂ with an oxide layer of 50% Al and 50% Be, at 3.6×10¹⁴ cations/cm²", "family": "thinner and thicker dipole layers between amorphous silica and largely crystalline hafnia", "design": {"dopant": "Be", "codopant": "Al", "share": 50, "cations": 4}, "added_cations_1e14_per_cm2": {"Al": 1.81, "Be": 1.81}, "method": "Learned potentials made this structure. NEP89 quenched the two films, and PET-MAD relaxed them, and then, with every mass set to 25 u, melted the middle of the stack at 5000 K, held it at 3200 K for 4.5 ps, cooled it to 1400 K in 9 ps and then to 100 K, and relaxed it. r²SCAN at 500 eV (PAW, Γ point, dipole correction) then relaxed it for up to 12 steps, towards 0.12 eV/Å. Atoms tagged 0 stayed where the potentials put them, and those tagged 2 moved as one body. The undoped stacks' and crystalline oxides' values were calculated beforehand in the DFT code, with the same PAW files. A threshold shift is the vacuum step of a blank, which is the same stack with a layer of HfO₂, less this stack's. The blank's layer has as many cations as this one. What HSE06 adds to the blank is taken from a blank with eight. No cell was tested for whether bonds still join the silica to the hafnia.", "check_against_measurements": "At this dose the method failed its check. With La, Al and Y, mean shifts from the blank were 0.165 V off, where predicting no shift gives 0.166, though the three came out in the measured order. From the stack with no layer, which wasn't the check's zero, they were 0.05 V off. The measured values were interpolated or scaled from other doses, and the other elements and quantities are unchecked at this one. Measured with Al alone, in other stacks: +40 mV for each 10¹⁴/cm² (Suarez-Segovia et al., IEEE Electron Device Letters), and +0.12 V for 0.56 nm of its oxide (Zheng et al., IEEE Transactions on Electron Devices, 2022). No measured shift was compared for Be.", "limits": "There is no silicon channel, gate metal or fixed charge, and the layer was put at the interface by hand. The potentials have no explicit long-range electrostatics. PET-MAD's energies favour large dipoles more than r²SCAN's do, so it probably exaggerates differences between layers. The slab's free faces can set its gap. The melt's height is fixed by an assumed volume for each oxide, which the added thickness mostly repeats.", "note": "This is one small glass. Its step scatters from glass to glass by 0.6 to 1.2 V, depending on the layer, so only the mean of many is a prediction. A state's shares are as the DFT code divides it among the atoms, and another division would give other shares.", "zero_of_the_shifts": "The blank only adds HfO₂ to HfO₂, which should shift nothing, yet its vacuum step lies 0.21 ± 0.05 V from that of the stack with no layer, for an unknown cause. So the zero of these shifts is unsure by about that much, and those from the blank were mostly more negative than the measured ones.", "threshold_shift_of_all_cells_V": {"mean": 0.135, "standard_error": 0.071, "cells": 126, "mean_from_the_stack_with_no_layer": 0.341}, "r2SCAN": {"vacuum_step_hafnia_less_silica_eV": -0.971, "slab_gap_eV": 4.277, "highest_filled_state_shares": {"Si": 0.0, "O": 0.96, "Hf": 0.04, "Al": 0.0, "Be": 0.0}, "lowest_empty_state_shares": {"Si": 0.02, "O": 0.46, "Hf": 0.49, "Al": 0.02, "Be": 0.0}, "threshold_shift_V": -0.431, "largest_force_left_eV_per_angstrom": 0.256, "dopants": {"Al": {"effective_coordination_number": 3.36, "oxygen_bond_angstrom": 1.744, "share_of_its_oxygens_on_Si": 0.43, "share_of_its_oxygens_on_Hf": 0.57}, "Be": {"effective_coordination_number": 2.89, "oxygen_bond_angstrom": 1.559, "share_of_its_oxygens_on_Si": 0.4, "share_of_its_oxygens_on_Hf": 0.4}}, "Si_O_Si_bridges": 40, "oxygens_on_one_Si": 16, "O_O_bonds": 0}, "structure_from_the_learned_potentials": {"cell_angstrom": [10.5, 10.5, 27.0], "elements": "Si O O Si Si Si Si O O Si Si O Si O O O O O O Si O O Si O O O O Si O Si O Si O O O O O O Si O O O Si O Si O Si Si O Si O Si Si O O Si O O O O O O O Si O Si O O O O O O O O O Hf Hf Hf O O O Hf O Hf O Hf O Hf Hf Hf O O O Hf O O Hf Hf O O Hf Hf O O O Hf O O Hf O O Hf O O O O O Hf Hf O O Hf O O Hf O O Hf Hf O O O O O O O O O O O Hf O O O O O Al O Be Al O Be O", "tags": "000110000011010101110110011001011111011101001111100011011110010010101010121212222212222122112112112121211122111211212122112212222111211211211122111111111", "positions_angstrom": [[0.76, 0.581, 5.717], [4.452, 4.374, 7.883], [8.65, 3.185, 6.606], [0.566, 3.443, 14.808], [9.84, 4.103, 10.368], [4.683, 7.5, 6.416], [5.706, 1.906, 5.809], [0.191, 9.733, 6.424], [2.17, 0.05, 5.064], [8.631, 1.666, 6.017], [6.036, 6.764, 10.262], [4.473, 7.13, 10.121], [9.533, 9.768, 7.566], [6.368, 9.111, 14.37], [4.379, 6.017, 5.804], [0.115, 5.356, 11.003], [1.183, 1.844, 6.642], [0.258, 2.762, 10.456], [6.615, 6.539, 15.173], [5.811, 2.258, 13.162], [5.341, 3.475, 5.545], [5.635, 10.07, 9.239], [7.324, 10.452, 14.515], [3.704, 10.429, 7.319], [3.813, 7.754, 7.772], [4.937, 9.791, 11.824], [10.479, 8.9, 11.37], [9.352, 4.511, 7.21], [2.787, 3.875, 5.906], [1.456, 5.912, 16.23], [4.206, 8.718, 5.426], [7.31, 4.705, 12.046], [10.275, 9.71, 8.974], [4.621, 1.932, 14.179], [6.54, 3.728, 13.119], [7.563, 10.383, 11.065], [7.197, 1.58, 5.267], [6.586, 8.044, 11.15], [3.201, 4.385, 8.944], [6.132, 5.385, 11.089], [8.646, 0.603, 7.259], [3.733, 3.914, 10.382], [1.56, 3.396, 6.854], [2.054, 3.38, 8.399], [3.173, 7.302, 9.166], [1.423, 2.032, 14.769], [0.881, 9.37, 10.104], [3.872, 2.361, 10.844], [2.06, 8.34, 9.698], [7.62, 7.162, 7.565], [9.89, 1.242, 5.024], [4.726, 0.668, 8.35], [6.127, 9.689, 10.776], [2.545, 2.125, 11.783], [8.622, 8.436, 7.562], [1.075, 1.624, 11.258], [7.01, 6.72, 8.992], [3.924, 1.494, 9.48], [0.049, 4.064, 13.44], [9.582, 4.357, 8.806], [0.354, 4.46, 6.574], [1.511, 0.332, 10.378], [4.675, 0.869, 5.09], [4.265, 4.461, 6.258], [7.013, 1.196, 13.533], [3.661, 10.243, 5.694], [2.508, 5.842, 9.029], [8.454, 5.859, 6.981], [8.403, 3.909, 11.156], [5.608, 1.663, 7.426], [5.242, 2.106, 11.641], [6.298, 7.531, 6.678], [9.956, 8.646, 18.398], [6.56, 1.657, 21.974], [4.942, 8.863, 18.279], [5.122, 1.656, 20.448], [3.124, 0.646, 14.645], [10.378, 5.151, 20.444], [6.235, 10.405, 20.161], [9.005, 5.15, 21.912], [3.709, 6.911, 19.969], [10.372, 1.655, 20.445], [10.481, 6.528, 16.332], [5.12, 8.657, 20.454], [3.707, 10.409, 19.966], [7.708, 10.404, 21.546], [8.967, 3.396, 19.961], [9.168, 6.818, 17.82], [7.71, 6.904, 21.546], [7.711, 3.401, 21.544], [4.328, 7.514, 13.389], [2.532, 6.992, 15.682], [3.749, 8.661, 21.926], [6.334, 7.283, 13.439], [4.908, 1.678, 18.123], [8.96, 6.906, 19.962], [3.382, 10.432, 17.805], [5.851, 8.611, 16.432], [1.308, 8.656, 21.973], [2.223, 5.431, 17.681], [2.458, 6.906, 21.551], [8.641, 10.176, 17.865], [6.244, 3.404, 20.153], [7.638, 8.422, 17.316], [2.031, 10.453, 16.203], [3.437, 3.59, 17.831], [0.994, 3.403, 20.153], [6.566, 5.152, 21.974], [0.632, 1.316, 16.643], [7.027, 0.311, 16.096], [9.978, 3.057, 16.007], [2.46, 3.404, 21.547], [1.589, 4.5, 15.465], [10.174, 1.797, 18.345], [0.987, 6.906, 20.16], [2.359, 8.75, 18.147], [0.985, 10.407, 20.16], [5.97, 5.1, 16.575], [2.456, 10.407, 21.55], [9.001, 8.656, 21.916], [4.412, 3.863, 16.198], [3.374, 7.149, 17.945], [3.751, 1.656, 21.922], [3.716, 3.402, 19.965], [8.77, 3.42, 17.821], [6.236, 6.907, 20.163], [1.314, 5.153, 21.973], [10.372, 8.656, 20.446], [5.127, 5.153, 20.449], [9.745, 0.004, 16.345], [7.71, 1.542, 18.221], [10.045, 5.016, 18.393], [8.957, 10.406, 19.959], [4.889, 5.073, 18.378], [2.356, 1.872, 17.766], [6.561, 8.655, 21.976], [4.855, 6.938, 16.65], [8.708, 9.83, 13.96], [1.308, 1.659, 21.975], [4.463, 10.164, 16.054], [9.23, 10.206, 12.127], [7.011, 3.268, 16.539], [3.754, 5.155, 21.918], [9.001, 1.65, 21.919], [1.839, 6.47, 13.201], [2.887, 9.758, 13.408], [0.677, 5.456, 12.605], [7.699, 5.391, 17.622], [2.883, 7.046, 14.105], [6.374, 1.733, 17.111], [7.818, 6.028, 12.81], [4.009, 8.993, 12.743], [0.015, 1.139, 12.374]]}, "structure_after_r2SCAN": {"cell_angstrom": [10.5, 10.5, 27.0], "elements": "Si O O Si Si Si Si O O Si Si O Si O O O O O O Si O O Si O O O O Si O Si O Si O O O O O O Si O O O Si O Si O Si Si O Si O Si Si O O Si O O O O O O O Si O Si O O O O O O O O O Hf Hf Hf O O O Hf O Hf O Hf O Hf Hf Hf O O O Hf O O Hf Hf O O Hf Hf O O O Hf O O Hf O O Hf O O O O O Hf Hf O O Hf O O Hf O O Hf Hf O O O O O O O O O O O Hf O O O O O Al O Be Al O Be O", "tags": "000110000011010101110110011001011111011101001111100011011110010010101010121212222212222122112112112121211122111211212122112212222111211211211122111111111", "positions_angstrom": [[0.76, 0.581, 5.717], [4.452, 4.374, 7.883], [8.65, 3.185, 6.606], [0.692, 3.929, 14.906], [9.949, 4.272, 10.377], [4.683, 7.5, 6.416], [5.706, 1.906, 5.809], [0.191, 9.733, 6.424], [2.17, 0.05, 5.064], [8.631, 1.666, 6.017], [6.043, 6.857, 10.284], [4.468, 7.162, 10.13], [9.533, 9.768, 7.566], [6.522, 9.3, 14.583], [4.379, 6.017, 5.804], [0.254, 5.544, 10.957], [1.183, 1.844, 6.642], [0.378, 2.943, 10.524], [6.466, 6.287, 14.88], [5.95, 2.504, 13.147], [5.341, 3.475, 5.545], [5.67, 10.103, 9.228], [7.441, 10.7, 14.573], [3.704, 10.429, 7.319], [3.813, 7.754, 7.772], [5.066, 10.042, 11.863], [10.535, 9.017, 11.413], [9.352, 4.511, 7.21], [2.787, 3.875, 5.906], [1.66, 6.398, 16.323], [4.206, 8.718, 5.426], [7.451, 4.959, 12.083], [10.288, 9.706, 8.967], [4.766, 2.311, 14.206], [6.765, 3.908, 13.13], [7.66, 10.465, 11.048], [7.197, 1.58, 5.267], [6.565, 8.173, 11.125], [3.191, 4.412, 8.936], [6.184, 5.515, 11.157], [8.646, 0.603, 7.259], [3.732, 3.967, 10.372], [1.56, 3.396, 6.854], [2.054, 3.38, 8.399], [3.174, 7.335, 9.177], [1.554, 2.517, 14.87], [0.903, 9.452, 10.108], [3.954, 2.429, 10.852], [2.088, 8.414, 9.705], [7.62, 7.162, 7.565], [9.89, 1.242, 5.024], [4.726, 0.668, 8.35], [6.198, 9.811, 10.773], [2.642, 2.143, 11.795], [8.622, 8.436, 7.562], [1.148, 1.735, 11.26], [7.009, 6.764, 9.004], [3.985, 1.523, 9.507], [0.154, 4.48, 13.518], [9.582, 4.357, 8.806], [0.354, 4.46, 6.574], [1.486, 0.446, 10.325], [4.675, 0.869, 5.09], [4.265, 4.461, 6.258], [7.072, 1.342, 13.497], [3.661, 10.243, 5.694], [2.504, 5.876, 9.01], [8.454, 5.859, 6.981], [8.537, 4.151, 11.197], [5.608, 1.663, 7.426], [5.346, 2.32, 11.645], [6.298, 7.531, 6.678], [10.163, 9.162, 18.544], [6.718, 2.182, 22.129], [5.121, 9.416, 18.48], [5.28, 2.181, 20.603], [3.256, 1.095, 14.785], [10.536, 5.676, 20.599], [6.393, 10.93, 20.316], [9.163, 5.675, 22.067], [3.867, 7.436, 20.124], [10.53, 2.181, 20.6], [10.71, 7.067, 16.481], [5.278, 9.182, 20.609], [3.865, 10.934, 20.121], [7.866, 10.93, 21.701], [9.125, 3.921, 20.116], [9.372, 7.322, 17.952], [7.868, 7.429, 21.701], [7.869, 3.926, 21.699], [4.395, 7.849, 13.382], [2.792, 7.376, 15.706], [3.907, 9.186, 22.081], [6.382, 7.526, 13.475], [5.075, 2.203, 18.304], [9.118, 7.431, 20.116], [3.472, 10.912, 17.984], [6.019, 9.304, 16.712], [1.466, 9.181, 22.128], [2.417, 5.921, 17.773], [2.616, 7.431, 21.706], [8.865, 10.68, 18.01], [6.402, 3.929, 20.308], [7.843, 8.948, 17.462], [2.152, 10.956, 16.364], [3.593, 4.039, 18.013], [1.152, 3.929, 20.308], [6.724, 5.677, 22.129], [0.776, 1.848, 16.762], [7.164, 0.733, 16.119], [10.122, 3.581, 16.134], [2.618, 3.929, 21.702], [1.717, 4.981, 15.557], [10.318, 2.308, 18.48], [1.145, 7.431, 20.315], [2.618, 9.129, 18.202], [1.143, 10.932, 20.315], [6.124, 5.494, 16.655], [2.614, 10.932, 21.705], [9.159, 9.181, 22.071], [4.574, 4.222, 16.383], [3.695, 7.544, 18.026], [3.909, 2.181, 22.077], [3.874, 3.927, 20.12], [8.934, 3.922, 17.955], [6.394, 7.432, 20.317], [1.472, 5.678, 22.128], [10.53, 9.182, 20.601], [5.285, 5.678, 20.604], [9.89, 0.549, 16.442], [7.852, 1.967, 18.324], [10.197, 5.522, 18.537], [9.115, 10.932, 20.114], [4.99, 5.65, 18.501], [2.48, 2.356, 17.953], [6.719, 9.18, 22.131], [5.243, 7.518, 16.721], [8.821, 10.049, 14.035], [1.466, 2.184, 22.13], [4.607, 10.783, 16.258], [9.298, 10.34, 12.169], [7.195, 3.719, 16.716], [3.912, 5.68, 22.073], [9.159, 2.176, 22.074], [1.903, 6.833, 13.21], [3.107, 10.154, 13.608], [0.78, 5.794, 12.565], [7.893, 5.931, 17.627], [2.992, 7.382, 14.099], [6.515, 2.186, 17.228], [7.935, 6.36, 12.718], [4.137, 9.346, 12.848], [0.09, 1.267, 12.389]]}, "run_times": ["melt and quench of 2 cells with the learned potential PET-MAD, 64 runs (153 atoms): 2,022 to 5,559 s each on 4 vCPUs (AMD EPYC, Intel Xeon).", "r²SCAN relaxation, 128 runs (153 atoms): 87 to 717 s each on 16 vCPUs (AMD EPYC, Intel Xeon).", "HSE06 single point, 4 runs (153 atoms): 352 to 826 s each on 16 vCPUs (AMD EPYC, Intel Xeon)."]}